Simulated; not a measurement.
{"material": "amorphous HfSiO₄", "defect": "Lu in place of Hf", "method": "These results are calculated by density functional theory, in the hybrid HSE06 unless a key names another functional. The film is modelled by 6 periodic cells, with no surface, which were chosen from 8 for a low energy, a wide gap and few dangling bonds. First the learned potential PET-MAD-S 1.6 quenched them from the melt at about 70 K/ps, with springs to keep hot anions from pairing. r²SCAN then aged each by keeping whichever of over 100 local disturbances lowered it, and r²SCAN+rVV10 relaxed it to zero stress. Plain r²SCAN then relaxed its atoms once more. Each site is a random Hf atom of a cell. The film only relaxes about the defect, and isn't melted or annealed with it, so an impurity that was there during growth may be bonded otherwise. Our plane-wave PAW DFT code relaxed each charge at fixed volume and spin, first in r²SCAN (500 eV) from distorted starts and from the neighbouring charges' structures, and then in HSE06 (450 eV) from the best of those, at Γ. Spin–orbit coupling and zero-point motion are left out. Charged cells have Kumagai and Oba's correction, and vertical levels that of Gake et al., both in our own code, with the film's dielectric constants from perturbation theory in r²SCAN, at Γ in one to three of its cells.", "known_error": "In our tests, mostly on vacancies, H and main-group guests in oxides and nitrides, a site's thermodynamic level in HSE06 moved by 0.05 eV in VASP at the same structures (root mean square), by 0.2 in a cell four times as large, and by 0.2 with 60% more starts, which moved a mean of six sites by 0.1. Most hardly moved, and a few by 1 eV or more. Those starts moved HSE06's vertical levels by 0.4 eV, and formation energies in both HSE06 and r²SCAN by 0.2, apart from two sites in Si₃N₄. Where we compared them, HSE06's gaps of such cells lay from about 1.5 eV under measured ones (SiO₂ and AlN) to about 1 over (Nb₂O₅), so whether a level near an edge is in a real film's gap isn't settled.", "check_against_measurements": "In HSE06, eleven vertical levels in amorphous oxides were 0.9 eV from measured absorption, photoemission and detrapping energies (root mean square), which misses our bar of 0.6, though an absorption also has the attraction that these leave out. The error in a change was 1.2 eV, against 2.1 for predicting none. HSE06's thermodynamic levels in two silicate glasses failed against redox potentials in melts: under 80% of pairs were in order, and changes were worse than predicting none. A melt compensates each charge and these cells don't, and the errors follow the defect's charge, by about 1 eV for each unit.", "definitions": "A level is the Fermi level at which two relaxed charges are equal in energy, whatever barrier lies between them. A vertical level keeps the atoms of its first charge, and has no attraction between electron and hole. Each method's edges are its own highest filled and lowest empty levels of the same cell with nothing added. They can be tail states, and they and the film's own traps can lie on the miscoordinated atoms that a fast quench leaves. U is the level at which a charge gains an electron less that at which it loses one. It is given only at sites where every carrier is on or beside the defect, and the spin on the Lu changes in both steps with no bond between anions made or broken, so its mean needn't be the difference of the mean levels. A carrier counts as spread if under about half of it lies in a sphere of 15 atoms' volume. So small a cell can't hold a shallow, hydrogen-like state. A state with no unpaired electron is spin-restricted. Each method has its own state of each charge, which is the lowest that it found, except that one with a spread carrier has to be 0.7 eV lower to count, and one with a carrier trapped elsewhere 0.5 eV. Charges that weren't tried can be lower, as the film itself can trap further carriers. A bond is any contact within 0.45 Å of the covalent radii's sum that no third atom bridges at over 80°. Formation energies have the Fermi level at the method's own valence edge, and exchange atoms with hcp Lu and hcp Hf. They leave out what the glass itself gained, where undoing the defect shows a gain. If the Lu held all the change, its formal valence would be the charge plus 4.", "charges_tried": ["0", "−1"], "sites": 6, "levels": [{"charges": "0/−1", "above_valence_edge_in_hse06_ev": {"mean": 1.15, "standard_deviation": 0.4, "sites": 6}, "below_conduction_edge_in_hse06_ev": {"mean": 4.79, "standard_deviation": 0.43, "sites": 6}, "above_valence_edge_by_site_in_hse06_ev": [1.35, 1.04, 1.03, 1.27, 0.51, 1.69], "above_valence_edge_where_all_carriers_are_on_or_beside_the_defect_in_hse06_ev": {"mean": 0.97, "standard_deviation": 0.42, "sites": 3}, "above_valence_edge_in_r2scan_ev": {"mean": 0.49, "standard_deviation": 0.29, "sites": 6}, "notes_on_hse06": ["At 3 of the 6 sites the spin changes on the atoms beside the Lu, and hardly on the Lu itself.", "At 3 of the 6 sites a carrier lies mainly on the film's atoms beyond the defect's first neighbours at charge 0, in a trap that the film has anyway or that the defect made."]}], "vertical_levels": [{"from_charge": "0", "to_charge": "−1", "above_valence_edge_in_hse06_ev": {"mean": 2.67, "standard_deviation": 0.52, "sites": 3}, "below_conduction_edge_in_hse06_ev": {"mean": 3.27, "standard_deviation": 0.5, "sites": 3}, "above_valence_edge_by_site_in_hse06_ev": [2.92, 3.01, null, null, 2.08, null], "notes_on_hse06": ["At 3 of the 6 sites there is no value, as a carrier lay away from the defect, the orbital nearest the gap wasn't the defect's, the changed state wasn't found on it, or a calculation failed. The mean leaves such sites out."]}, {"from_charge": "−1", "to_charge": "0", "above_valence_edge_in_hse06_ev": {"mean": 0.16, "sites": 1}, "below_conduction_edge_in_hse06_ev": {"mean": 5.72, "sites": 1}, "above_valence_edge_by_site_in_hse06_ev": [0.16, null, null, null, null, null], "notes_on_hse06": ["At 5 of the 6 sites there is no value, as a carrier lay away from the defect, the orbital nearest the gap wasn't the defect's, the changed state wasn't found on it, or a calculation failed. The mean leaves such sites out."]}], "states_in_hse06": [{"charge": "0", "sites_by_where_its_carriers_lie": {"on or beside the defect": 3, "some trapped elsewhere in the film": 3}, "sites_where_it_is_the_lowest_of_the_charges_tried_somewhere_in_the_gap": 6, "sites_by_unpaired_electrons": {"1": 6}, "sites_by_element_with_most_spin": {"O": 6}, "the_guests_spin_and_bonds_are_of": "the 3 of these sites with no carrier elsewhere", "spin_on_the_added_Lu_where_the_state_has_unpaired_electrons": {"mean": 0.0, "standard_deviation": 0.0, "sites": 3}, "bonds_of_the_added_Lu": {"O": {"mean_number": 5.7, "mean_length_angstrom": 2.24}}, "formation_energy_in_r2scan_ev": {"mean": 2.26, "standard_deviation": 0.5, "sites": 6}}, {"charge": "−1", "sites_where_it_is_the_lowest_of_the_charges_tried_somewhere_in_the_gap": 6, "sites_by_unpaired_electrons": {"0": 6}, "bonds_of_the_added_Lu": {"O": {"mean_number": 5.7, "mean_length_angstrom": 2.25}}, "formation_energy_in_r2scan_ev": {"mean": 2.75, "standard_deviation": 0.46, "sites": 6}}], "film": {"cells": 6, "atoms_in_a_cell": {"Hf": 18, "O": 72, "Si": 18}, "atoms_of_all_its_cells_by_number_of_bonds_in_r2scan": {"Hf": {"5": 20, "6": 59, "7": 25, "8": 4}, "O": {"2": 219, "3": 196, "4": 17}, "Si": {"4": 107, "5": 1}}, "density_in_r2scan_rvv10_g_per_cm3": 5.42, "static_dielectric_constant_in_r2scan": 9.19, "electronic_dielectric_constant_in_r2scan": 3.09, "gap_in_hse06_ev": 5.94, "gap_in_r2scan_ev": 4.77, "cells_found_to_trap_one_hole_stably_with_nothing_added_in_hse06": "6 of 6", "level_of_that_hole_above_valence_edge_in_hse06_ev": {"mean": 0.82, "standard_deviation": 0.19, "sites": 6}, "cells_found_to_trap_one_electron_stably_with_nothing_added_in_hse06": "6 of 6", "level_of_that_electron_above_valence_edge_in_hse06_ev": {"mean": 5.36, "standard_deviation": 0.13, "sites": 6}}, "run_times": ["a batch of r²SCAN relaxations in our DFT code, 53 runs (108 atoms): 13 to 827 s each on 16 vCPUs (AMD EPYC).", "a batch of HSE06 relaxations in our DFT code, 26 runs (108 atoms): 47 to 1,087 s each on 16 vCPUs (AMD EPYC).", "a batch of HSE06 single points in our DFT code, 3 runs (108 atoms): 47 to 186 s each on 16 vCPUs (AMD EPYC)."]}